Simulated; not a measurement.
{"series": "Ions by the loss of H from MoOₙH, in the gas", "what_changes": "the number of O ligands, n", "about": "These values are gathered from the members' own records, and the series may have further members that aren't given here. A pair of members is compared in the methods that have both. The methods disagree on it if two put it in opposite orders, each by more than any stated margin, and it's otherwise too close to tell if one is within that margin. Signs are counted likewise. A percentage is null where the mean size is within the margin. Agreement between methods doesn't show that they're right.", "quantities": [{"quantity": "the threshold at 0 K of dissociative attachment, with the electron on what is lost, in eV", "methods_and_checks": ["A threshold is the least energy that an electron has to bring for the parts at rest, with no barrier or resonance calculated, and a negative one means that the step gives out energy. Single points in PySCF, in a triple-zeta basis with diffuse functions (quadruple zeta for CCSD(T)), on ωB97X-D3(BJ) structures, with a shared spin–orbit shift and, unless the value is vertical, zero-point energy. A member may never have been made. Each ion has the lowest form that any start reached. Other isomers weren't searched for, and may lie lower. Thresholds of attachment aren't checked against measurements."], "members": [{"member": "e⁻ + MoH → Mo + H⁻", "ωB97M-V": 1.6, "PBE0-D3(BJ)": 1.67, "r²SCAN-D4": 1.62, "B2GP-PLYP-D3(BJ)": 1.81, "CCSD(T)": 1.6}, {"member": "e⁻ + Mo(O)H → MoO + H⁻", "ωB97M-V": 2.24, "PBE0-D3(BJ)": 2.25, "r²SCAN-D4": 2.21, "B2GP-PLYP-D3(BJ)": 2.42, "CCSD(T)": 2.25}, {"member": "e⁻ + MoO2H → MoO2 + H⁻", "ωB97M-V": 2.27, "PBE0-D3(BJ)": 2.34, "r²SCAN-D4": 2.33, "B2GP-PLYP-D3(BJ)": 2.51, "CCSD(T)": 2.34}], "agreement": {"margin": 0.05, "all methods": {"on_each_member's_sign": {"agree": 3, "disagree": 0}, "on_each_pair's_order": {"agree": 2, "disagree": 0, "too_close_to_tell": 1}}, "PBE0-D3(BJ) against ωB97M-V": {"on_each_member's_sign": {"agree": 3, "disagree": 0}, "on_each_pair's_order": {"agree": 2, "disagree": 0, "too_close_to_tell": 1}, "mean_difference": 0.05, "mean_absolute_difference_as_percent_of_the_mean_size": 2.5, "mean_absolute_difference_in_changes_between_members_as_percent_of_their_mean_size": 9.0}, "r²SCAN-D4 against ωB97M-V": {"on_each_member's_sign": {"agree": 3, "disagree": 0}, "on_each_pair's_order": {"agree": 2, "disagree": 0, "too_close_to_tell": 1}, "mean_difference": 0.0167, "mean_absolute_difference_as_percent_of_the_mean_size": 1.8, "mean_absolute_difference_in_changes_between_members_as_percent_of_their_mean_size": 13.4}, "B2GP-PLYP-D3(BJ) against ωB97M-V": {"on_each_member's_sign": {"agree": 3, "disagree": 0}, "on_each_pair's_order": {"agree": 2, "disagree": 0, "too_close_to_tell": 1}, "mean_difference": 0.21, "mean_absolute_difference_as_percent_of_the_mean_size": 10.3, "mean_absolute_difference_in_changes_between_members_as_percent_of_their_mean_size": 9.0}, "CCSD(T) against ωB97M-V": {"on_each_member's_sign": {"agree": 3, "disagree": 0}, "on_each_pair's_order": {"agree": 2, "disagree": 0, "too_close_to_tell": 1}, "mean_difference": 0.0267, "mean_absolute_difference_as_percent_of_the_mean_size": 1.3, "mean_absolute_difference_in_changes_between_members_as_percent_of_their_mean_size": 10.4}}}, {"quantity": "the threshold at 0 K of dissociative ionisation, in eV", "methods_and_checks": ["A threshold is the least energy that an electron has to bring for the parts at rest, with no barrier or resonance calculated, and a negative one means that the step gives out energy. Single points in PySCF, in a triple-zeta basis with diffuse functions (quadruple zeta for CCSD(T)), on ωB97X-D3(BJ) structures, with a shared spin–orbit shift and, unless the value is vertical, zero-point energy. A member may never have been made. Each ion has the lowest form that any start reached. Other isomers weren't searched for, and may lie lower. The check that follows covers only the members that are marked as within it. On 16 measured thresholds of dissociative ionisation (of halomethanes, three hydrides and three carbonyls), ωB97M-V is off by a mean of 0.25 eV (2.1%), which passes the limit of 3% that was set beforehand, as do its trends."], "members": [{"member": "e⁻ + MoH → Mo⁺ + H + 2 e⁻", "ωB97M-V": 9.28, "PBE0-D3(BJ)": 9.45, "r²SCAN-D4": 9.78, "B2GP-PLYP-D3(BJ)": 9.29, "CCSD(T)": 9.41}, {"member": "e⁻ + Mo(O)H → MoO⁺ + H + 2 e⁻", "note": "The methods disagree on the spin of MoO⁺: the doublet is lower in ωB97M-V, by up to 0.10 eV. The relaxed MoO⁺ is taken as the quartet in every method.", "ωB97M-V": 10.53, "PBE0-D3(BJ)": 10.47, "r²SCAN-D4": 10.56, "B2GP-PLYP-D3(BJ)": 10.32, "CCSD(T)": 10.38}, {"member": "e⁻ + MoO2H → MoO2⁺ + H + 2 e⁻", "note": "In the reference determinant of B2GP-PLYP-D3(BJ), MoO2⁺ is a mixture of spins (⟨S²⟩ is 0.91, against 0.75 for a pure doublet), which makes B2GP-PLYP-D3(BJ) less sure.", "ωB97M-V": 11.66, "PBE0-D3(BJ)": 11.6, "r²SCAN-D4": 11.66, "B2GP-PLYP-D3(BJ)": 11.62, "CCSD(T)": 11.53}], "agreement": {"margin": 0.05, "all methods": {"on_each_member's_sign": {"agree": 3, "disagree": 0}, "on_each_pair's_order": {"agree": 3, "disagree": 0}}, "PBE0-D3(BJ) against ωB97M-V": {"on_each_member's_sign": {"agree": 3, "disagree": 0}, "on_each_pair's_order": {"agree": 3, "disagree": 0}, "mean_difference": 0.0167, "mean_absolute_difference_as_percent_of_the_mean_size": 0.9, "mean_absolute_difference_in_changes_between_members_as_percent_of_their_mean_size": 9.7}, "r²SCAN-D4 against ωB97M-V": {"on_each_member's_sign": {"agree": 3, "disagree": 0}, "on_each_pair's_order": {"agree": 3, "disagree": 0}, "mean_difference": 0.177, "mean_absolute_difference_as_percent_of_the_mean_size": 1.7, "mean_absolute_difference_in_changes_between_members_as_percent_of_their_mean_size": 21.0}, "B2GP-PLYP-D3(BJ) against ωB97M-V": {"on_each_member's_sign": {"agree": 3, "disagree": 0}, "on_each_pair's_order": {"agree": 3, "disagree": 0}, "mean_difference": -0.08, "mean_absolute_difference_as_percent_of_the_mean_size": 0.8, "mean_absolute_difference_in_changes_between_members_as_percent_of_their_mean_size": 9.2}, "CCSD(T) against ωB97M-V": {"on_each_member's_sign": {"agree": 3, "disagree": 0}, "on_each_pair's_order": {"agree": 3, "disagree": 0}, "mean_difference": -0.05, "mean_absolute_difference_as_percent_of_the_mean_size": 1.3, "mean_absolute_difference_in_changes_between_members_as_percent_of_their_mean_size": 11.8}}}, {"quantity": "the threshold at 0 K of dissociative attachment, with the electron on what remains, in eV", "methods_and_checks": ["A threshold is the least energy that an electron has to bring for the parts at rest, with no barrier or resonance calculated, and a negative one means that the step gives out energy. Single points in PySCF, in a triple-zeta basis with diffuse functions (quadruple zeta for CCSD(T)), on ωB97X-D3(BJ) structures, with a shared spin–orbit shift and, unless the value is vertical, zero-point energy. A member may never have been made. Each ion has the lowest form that any start reached. Other isomers weren't searched for, and may lie lower. Thresholds of attachment aren't checked against measurements."], "members": [{"member": "e⁻ + MoH → Mo⁻ + H", "ωB97M-V": 1.75, "PBE0-D3(BJ)": 1.91, "r²SCAN-D4": 1.98, "B2GP-PLYP-D3(BJ)": 1.75, "CCSD(T)": 1.62}, {"member": "e⁻ + Mo(O)H → MoO⁻ + H", "note": "The methods disagree on the spin of MoO⁻: the sextet is lower in PBE0-D3(BJ) and r²SCAN-D4, by up to 0.23 eV. The relaxed MoO⁻ is taken as the quartet in every method.", "ωB97M-V": 1.82, "PBE0-D3(BJ)": 1.91, "r²SCAN-D4": 2.0, "B2GP-PLYP-D3(BJ)": 1.88, "CCSD(T)": 1.73}, {"member": "e⁻ + MoO2H → MoO2⁻ + H", "ωB97M-V": 0.94, "PBE0-D3(BJ)": 0.86, "r²SCAN-D4": 1.04, "B2GP-PLYP-D3(BJ)": 1.14, "CCSD(T)": 1.0}], "agreement": {"margin": 0.05, "all methods": {"on_each_member's_sign": {"agree": 3, "disagree": 0}, "on_each_pair's_order": {"agree": 2, "disagree": 0, "too_close_to_tell": 1}}, "PBE0-D3(BJ) against ωB97M-V": {"on_each_member's_sign": {"agree": 3, "disagree": 0}, "on_each_pair's_order": {"agree": 2, "disagree": 0, "too_close_to_tell": 1}, "mean_difference": 0.0567, "mean_absolute_difference_as_percent_of_the_mean_size": 7.3, "mean_absolute_difference_in_changes_between_members_as_percent_of_their_mean_size": 27.3}, "r²SCAN-D4 against ωB97M-V": {"on_each_member's_sign": {"agree": 3, "disagree": 0}, "on_each_pair's_order": {"agree": 2, "disagree": 0, "too_close_to_tell": 1}, "mean_difference": 0.17, "mean_absolute_difference_as_percent_of_the_mean_size": 11.3, "mean_absolute_difference_in_changes_between_members_as_percent_of_their_mean_size": 14.8}, "B2GP-PLYP-D3(BJ) against ωB97M-V": {"on_each_member's_sign": {"agree": 3, "disagree": 0}, "on_each_pair's_order": {"agree": 3, "disagree": 0}, "mean_difference": 0.0867, "mean_absolute_difference_as_percent_of_the_mean_size": 5.8, "mean_absolute_difference_in_changes_between_members_as_percent_of_their_mean_size": 22.7}, "CCSD(T) against ωB97M-V": {"on_each_member's_sign": {"agree": 3, "disagree": 0}, "on_each_pair's_order": {"agree": 3, "disagree": 0}, "mean_difference": -0.0533, "mean_absolute_difference_as_percent_of_the_mean_size": 6.2, "mean_absolute_difference_in_changes_between_members_as_percent_of_their_mean_size": 21.6}}}]}